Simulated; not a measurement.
{"formula": "K3PuZr2Te6", "space_group": "C2/m", "property": "Bader charges", "method": {"name": "r²SCAN+rVV10, with Bader's analysis of the density", "program": "our DFT code", "known_error": "In our tests on over 100 crystals, our DFT code's and VASP's mean charges of an element differed by 0.01 e in the median, and by about 0.3 e at most, in perchlorates, where our DFT code's match a calculation with all the electrons."}, "notes": ["A Bader charge is not an oxidation state: in a salt it's usually smaller, and in an alloy it also counts how the atoms share the space.", "Our own script averages the atoms' charges, and gives any maximum of the density on a bond between two like atoms of a non-metal or metalloid to those atoms.", "Electrons between the atoms, as in an electride, count as an atom's unless the density has a maximum there.", "The values leave out spin–orbit coupling.", "The remaining notes are on the crystal's structure and ground state.", "A partly filled 5f shell has several states in r²SCAN, and a calculation can end in one that is up to 0.1 eV per atom above the lowest, with another gap and another ranking of the magnetic orders. In our tests, r²SCAN's volumes for metals with moments on plutonium ran from 6% too small to 10% too large.", "The ground state's moments on plutonium are the spins alone, without the orbital moments that spin–orbit coupling brings. The real moments on plutonium, and their order, may be quite different, and in many such metals they vanish.", "DFT can miss strong correlation in the 5f bands of plutonium, so the real states at the Fermi level may be quite different.", "r²SCAN+rVV10 can give a metal moments that are too large, or that the real one lacks, and can choose the wrong order."], "caution": "The crystal's structure or ground state is in some doubt; see the notes after the results.", "structure": {"cell": {"a": 7.481, "b": 12.974, "c": 8.538, "beta": 107.08}, "sites": [["K", "2a", 0, 0, 0], ["K", "4g", 0, 0.3398, 0], ["Pu", "2d", 0, 0.5, 0.5], ["Zr", "4h", 0, 0.1682, 0.5], ["Te", "4i", 0.2176, 0, 0.7063], ["Te", "8j", 0.2457, 0.3247, 0.7096]], "relaxed_in": "r²SCAN+rVV10", "starting_structure": "a calculated one from the Alexandria database"}, "values": {"mean_charges_e": {"K": 0.78, "Pu": 1.47, "Zr": 1.71, "Te": -1.2}, "mean_basin_volumes_Å3": {"K": 22.0, "Pu": 23.4, "Zr": 16.5, "Te": 45.6}}, "ground_state": {"method": "r²SCAN+rVV10", "program": "our DFT code", "energy_above_hull_meV_per_atom": 12, "magnetic_order": "antiferromagnetic", "kind_of_order_is_decided_in_this_method": false}, "notes_on_the_results": {"notes": ["The remaining notes are on the crystal's structure and ground state.", "The magnetic order is undecided, since the lowest states are too close to rank with confidence.", "Spin–orbit coupling takes the ground state's density of states at the Fermi level from 0.34 to 0.43 per eV per atom."]}, "run_times": {"this_property": ["Our DFT code, r²SCAN+rVV10 single point with Bader charges (24 atoms, 120 k-points, spin-polarised): 10 min on 16 vCPUs (Intel Xeon)."]}}